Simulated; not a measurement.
{"formula": "Ce(AsO4)F", "space_group": "Pnma", "property": "orbital make-up of the electronic states", "method": {"name": "r²SCAN, with Löwdin's projections of the states", "program": "our DFT code", "known_error": "In our tests on 61 crystals, our DFT code and VASP agreed within 0.05 eV on a centre and 1 point on a share nine times in ten, but another choice of orbitals often changes a share by 10 to 60% of itself, and typically moves a centre by 0.1 eV, or by 0.3 for an early metal's d and 0.7 for a metal's p."}, "notes": ["Our DFT code projects the states on free atoms' orbitals, made orthogonal by Löwdin's method, and our own script averages over energy, so counts and shares are approximate.", "A shell's centre is the mean energy of the middle 80% of its filled states, over all its element's atoms, and its marks are the means around their 10% and 90% points. Its count includes its share of the bonds, so a formally empty shell has one too.", "What a shell has below the lowest energy that is counted, as in the 2s bands of N, O and F, is left out, so its count can be short.", "Energies are from the valence-band top, and states are counted down to −12 eV, or −17 for As 4s. A shell may have gaps between its marks, so its centre is a mean and needn't be a level. Weight in a distant band can pull a mark far out, and the centre too.", "The shares of the highest filled and the lowest empty state are means over any states that are degenerate with them. Those within 0.3 eV can differ, since a flatter band nearby can outweigh that state.", "The rest of the states lies in shells that aren't named, such as most elements' outer s, or in no orbital, as between the atoms. Most metals' empty p shells aren't projected on, so their neighbours' counts and shares take in part of that weight.", "The d shell of Ce is wide enough to take in part of the neighbours' states, so its weight in the filled states can be too high.", "These states are calculated without spin–orbit coupling, which would split Ce 4f.", "The remaining notes are on the crystal's structure and ground state.", "The gap in r²SCAN is typically 20 to 30% too narrow, by our tests."], "values": {"filled_shells": {"Ce 5d": {"electrons_per_atom": 1.3, "centre_eV": -3.1, "lower_mark_eV": -5.5, "upper_mark_eV": -1.1}, "Ce 4f": {"electrons_per_atom": 0.8, "centre_eV": -1.51, "lower_mark_eV": -3.7, "upper_mark_eV": -0.3}, "As 4s": {"electrons_per_atom": 0.5, "centre_eV": -7.71, "lower_mark_eV": -11.9, "upper_mark_eV": -7.1}, "As 4p": {"electrons_per_atom": 1.1, "centre_eV": -4.19, "lower_mark_eV": -4.8, "upper_mark_eV": -2.4}, "O 2p": {"electrons_per_atom": 4.8, "centre_eV": -1.85, "lower_mark_eV": -4.9, "upper_mark_eV": -0.3}, "F 2p": {"electrons_per_atom": 5.4, "centre_eV": -2.53, "lower_mark_eV": -3.6, "upper_mark_eV": -1.3}}, "shares_within_0.3_eV_of_the_valence_band_top_percent": {"O 2p": 92, "Ce 4f": 4, "F 2p": 2, "Ce 5d": 1, "the rest": 2}, "shares_within_0.3_eV_of_the_conduction_band_bottom_percent": {"Ce 4f": 96, "O 2p": 2, "F 2p": 1, "the rest": 1}, "shares_of_the_highest_filled_state_percent": {"O 2p": 95, "Ce 4f": 4, "F 2p": 1, "the rest": 1}, "shares_of_the_lowest_empty_state_percent": {"Ce 4f": 98, "O 2p": 1}}, "structure": {"cell": {"a": 8.727, "b": 7.115, "c": 6.642}, "sites": [["Ce", "4c", 0.0462, 0.25, 0.1487], ["As", "4c", 0.3975, 0.25, 0.8238], ["O", "4c", 0.0213, 0.25, 0.4843], ["O", "4c", 0.2154, 0.25, 0.8995], ["O", "8d", 0.0703, 0.5679, 0.1639], ["F", "4c", 0.2923, 0.25, 0.2984]], "relaxed_in": "r²SCAN", "starting_structure": "a measured one from the Crystallography Open Database"}, "ground_state": {"method": "r²SCAN", "program": "our DFT code", "energy_above_hull_meV_per_atom": 0, "magnetic_order": "none"}, "run_times": {"this_property": ["Our DFT code, r²SCAN single point with density of states (28 atoms, 48 k-points, 504-point k-mesh for the density of states): 57 s on 16 vCPUs (AMD EPYC)."]}}